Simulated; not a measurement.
{"formula": "NaCaMnO4", "space_group": "Cmcm", "property": "orbital make-up of the electronic states", "method": {"name": "r²SCAN+U (U = 1.7 eV on Mn), with Löwdin's projections of the states", "program": "our DFT code", "known_error": "In our tests on eleven compounds of Cr to Ni, VASP's U, which acts on other orbitals than our DFT code's, gave the d states 1 to 9 points more of the valence edge, in one made the lowest empty state another band's, and moved the d states' centre up by up to 0.4 eV and the anion's p down by up to 0.6 in the five where those were compared, while another choice of orbitals often changes a share by 10 to 60% of itself."}, "notes": ["Our DFT code projects the states on free atoms' orbitals, made orthogonal by Löwdin's method, and our own script averages over energy, so counts and shares are approximate.", "A shell's centre is the mean energy of the middle 80% of its filled states, over all its element's atoms, and its marks are the means around their 10% and 90% points. Its count includes its share of the bonds, so a formally empty shell has one too.", "What a shell has below the lowest energy that is counted, as in the 2s bands of N, O and F, is left out, so its count can be short.", "Energies are from the valence-band top, and states are counted down to −12 eV. A shell may have gaps between its marks, so its centre is a mean and needn't be a level. Weight in a distant band can pull a mark far out, and the centre too.", "The U lowers the filled states of the shell that it acts on and raises the empty ones, so these figures depend on its size.", "The shares of the highest filled and the lowest empty state are means over any states that are degenerate with them. Those within 0.3 eV can differ, since a flatter band nearby can outweigh that state.", "The rest of the states lies in shells that aren't named, such as most elements' outer s, or in no orbital, as between the atoms. Most metals' empty p shells aren't projected on, so their neighbours' counts and shares take in part of that weight.", "The empty d shell of Ca is projected on for the shares, and not for the counts.", "The d shell of Ca is wide enough to take in part of the neighbours' states, so its weight in the filled states can be too high.", "The remaining notes are on the crystal's structure and ground state.", "In our tests on oxides, the gap in r²SCAN with a U missed measured ones by 0.5 eV on average, and was about as often too wide as too narrow.", "r²SCAN+U can choose the wrong magnetic order, or give one to a crystal that really has none."], "caution": "The crystal's structure or ground state is in some doubt; see the notes after the results.", "structure": {"cell": {"a": 5.791, "b": 9.189, "c": 7.15}, "sites": [["Na", "4c", 0, 0.3206, 0.25], ["Ca", "4a", 0, 0, 0], ["Mn", "4c", 0, 0.6478, 0.25], ["O", "8f", 0, 0.2477, 0.5599], ["O", "8g", 0.2393, 0.5374, 0.25]], "relaxed_in": "r²SCAN+U (U = 1.7 eV on Mn)", "starting_structure": "a calculated one from the Open Quantum Materials Database"}, "values": {"filled_shells": {"Mn 3d": {"electrons_per_atom": 4.8, "centre_eV": -4.37, "lower_mark_eV": -5.6, "upper_mark_eV": -0.8}, "O 2p": {"electrons_per_atom": 5.0, "centre_eV": -2.9, "lower_mark_eV": -4.7, "upper_mark_eV": -1.1}}, "shares_within_0.3_eV_of_the_valence_band_top_percent": {"O 2p": 64, "Mn 3d": 32, "Ca 3d": 2, "the rest": 3}, "shares_within_0.3_eV_of_the_conduction_band_bottom_percent": {"Mn 3d": 51, "O 2p": 39, "Ca 3d": 3, "the rest": 6}, "shares_of_the_highest_filled_state_percent": {"O 2p": 66, "Mn 3d": 30, "Ca 3d": 3, "the rest": 2}, "shares_of_the_lowest_empty_state_percent": {"Mn 3d": 53, "O 2p": 35, "Ca 3d": 5, "the rest": 7}}, "ground_state": {"method": "r²SCAN+U", "program": "our DFT code", "energy_above_hull_meV_per_atom": 36, "magnetic_order": "antiferromagnetic"}, "notes_on_the_results": {"notes": ["The remaining notes are on the crystal's structure and ground state.", "The electrons with a U may settle in several states, and this is the lowest that a search found in this cell."]}, "run_times": {"this_property": ["Our DFT code, r²SCAN+U single point with density of states, 2 runs (14 atoms, 100 k-points, 1,152-point k-mesh for the density of states, spin-polarised): 48 to 58 s each on 16 vCPUs (AMD EPYC).", "Of these, the runs added for the analysis of the shells (methods run: r²SCAN+U) used 13 vCPU-minutes.", "Of these, the runs added for the analysis of the band edges (methods run: r²SCAN+U) used 15 vCPU-minutes.", "A calculation may also rest on runs that weren't added for it."]}}